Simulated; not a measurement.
{"formula": "Y2MgSe4", "space_group": "Fd-3m", "property": "effective masses", "method": {"name": "r²SCAN+rVV10 without spin–orbit coupling or phonons, as the bare bands' conductivity masses, averaged over each edge's carriers at 300 K", "program": "The DFT code and BoltzTraP2 26.3.1", "known_error": "In our tests against HSE06 with spin–orbit coupling, r²SCAN's mean masses were 8% off for the electrons of 12 semiconductors and 13% off for the holes of nine, which were mostly too light."}, "notes": ["The distance to the next band is the least at one k-point, among the states within 0.1 eV of the edge.", "Spin–orbit coupling splits a degenerate valence top, and in our tests on nine cubic crystals made the holes' density-of-states mass 1.8 times lighter.", "The remaining notes are on the crystal's structure and ground state.", "The gap in r²SCAN+rVV10 is typically 20 to 30% too narrow, by our tests."], "values": {"electron_mass_mₑ": 0.41, "electron_density_of_states_mass_mₑ": 0.39, "effective_density_of_conduction_states_at_300_K_per_cm3": 6.2e+18, "conduction_bottom_at": "Γ", "distance_to_the_next_conduction_band_eV": 0.5, "hole_mass_mₑ": 1.0, "hole_density_of_states_mass_mₑ": 2.3, "effective_density_of_valence_states_at_300_K_per_cm3": 8.8e+19, "valence_top_at": "Γ", "distance_to_the_next_valence_band_eV": 0.0}, "structure": {"origin_choice": 2, "cell": {"a": 11.588}, "sites": [["Y", "16c", 0, 0, 0], ["Mg", "8b", 0.375, 0.375, 0.375], ["Se", "32e", 0.2459, 0.2459, 0.2459]], "relaxed_in": "r²SCAN+rVV10", "starting_structure": "a calculated one from the Materials Project"}, "ground_state": {"method": "r²SCAN+rVV10", "program": "dft", "energy_above_hull_meV_per_atom": 7, "magnetic_order": "none"}, "notes_on_the_results": {"notes": ["Three bands meet at the valence top."]}, "run_times": {"this_property": ["r²SCAN+rVV10 single point with band energies (14 atoms, 3×3×3 k-mesh, bands at 10 k-points): 14 s on 4 vCPUs (AMD EPYC).", "r²SCAN+rVV10 single point with band energies, 5 runs (14 atoms, 3×3×3 k-mesh): from 9 s (bands at 67 k-points) to 62 s (bands at 320 k-points) on 16 vCPUs, summing to 2.2 min.", "BoltzTraP2, band interpolation and Boltzmann transport (14 atoms, 4 bands, 166 irreducible k-points): 4 s on 4 vCPUs (Intel Xeon).", "Together these used 36 vCPU-minutes."]}}